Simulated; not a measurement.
{"formula": "Y4AuGa3", "space_group": "Pmm2", "property": "optical response and colour of a metal", "method": {"name": "r²SCAN", "program": "dft", "known_error": "In our tests on 21 metals, its reflectance near 633 nm missed the measured one by 4 percentage points in the median, but by 19 to 28 in copper, TiN and AuAl₂, and in an earlier test by 38 in VN."}, "notes": ["The spectrum is that of independent particles, without local fields or spin–orbit coupling. The free electrons' damping isn't calculated, but taken as 0.1 eV. The transitions between bands are smeared by 0.1 eV, and their lifetimes, which would smooth peaks and dips, are left out.", "A reflectance is a flat surface's at normal incidence, and the colour is that of its mirror reflection in daylight. They and ε are means over polarisations. The film is free-standing and has that mean ε, and the sunlight is AM1.5G. The sphere is far smaller than the wavelength, and a value for a range is a mean over photon energy.", "The lowest plasmon is taken as the first energy at which ε₁ rises through zero with an ε₂ under 2, or under 5 if that zero is sharp. The strongest peak of energy loss can lie far higher. Over 8 eV ε₁ often grazes zero, so the plasmon can be many eV wide, and another zero could have counted. Its energy hasn't been tested against measurement."], "values": {"unscreened_plasma_energy_of_free_electrons_eV": 2.74, "least_unscreened_plasma_energy_over_polarisations_eV": 1.55, "polarisation_of_plasmon_and_onset": "along a", "lowest_plasmon_eV": 13.31, "interband_onset_eV": null, "reflectance_percent": {"450 nm": 35, "550 nm": 48, "633 nm": 50, "650 nm": 50}, "permittivity_at_633_nm": {"ε1": -1.9, "ε2": 14}, "interband_ε2": {"0.5 eV": 60, "0.75 eV": 38, "1 eV": 36, "1.25 eV": 26, "1.5 eV": 18, "2 eV": 13, "3 eV": 8.3, "5 eV": 9.8}, "plasmonic_quality_−ε1/ε2_at_633_nm": 0.14, "colour_CIELAB": {"L*": 75, "a*": -1, "b*": 13, "C*": 13}, "sunlight_absorbed_by_an_opaque_piece_percent": 46, "daylight_through_a_10_nm_film_percent": 38, "width_of_hyperbolic_range_eV": 0.0, "absorption_of_a_small_sphere_in_water_um2_per_um3": {"400 to 700 nm": 24, "700 to 1350 nm": 7.1}, "mean_interband_ε2_from_800_to_2500_nm": 33}, "structure": {"cell": {"a": 4.19, "b": 4.165, "c": 11.004}, "sites": [["Y", "1a", 0, 0, 0], ["Y", "1b", 0, 0.5, 0.2799], ["Y", "1c", 0.5, 0, 0.5016], ["Y", "1d", 0.5, 0.5, 0.7796], ["Au", "1a", 0, 0, 0.7237], ["Ga", "1b", 0, 0.5, 0.5558], ["Ga", "1c", 0.5, 0, 0.213], ["Ga", "1d", 0.5, 0.5, 0.0686]], "relaxed_in": "r²SCAN", "starting_structure": "a calculated one from the Alexandria database"}, "ground_state": {"method": "r²SCAN", "program": "dft", "energy_above_hull_meV_per_atom": 33, "magnetic_order": "none"}, "notes_on_the_results": {"notes": ["The free electrons' plasma energy is 2.74 eV (3.6 along a, 2.7 along b and 1.5 along c). The plasmon is given for light polarised along a, where the crystal conducts best. That polarisation's ε₁ first rises through zero at 1.70 eV, but with an ε₂ of 12 that is too damped to count as a plasmon. The lowest zero that is sharp, or has little loss, is the plasmon at 13.31 eV.", "Up to 8 eV, the mean ε₂ of the transitions between bands has a local peak of 11 at 5.3 eV. For light polarised along a, the ε₂ of the transitions between bands is already over 1 at 0.3 eV, the lowest energy that is looked at, so no onset is given. A clear window, in which it stays under 1 just above the plasmon, is looked for only where the plasmon lies under 5 eV.", "At 633 nm, by axis, ε is 0.34 + 13i along a, −1.9 + 9.9i along b and −4.0 + 18i along c. Depending on the polarisation, it reflects 47% along a, 47% along b and 57% along c, a contrast of 10 points.", "The absorption of a small sphere of it in water has no strong, clear peak between 0.5 and 5 eV. The sphere's plasmon needs ε₁ near −3.5 and a small ε₂.", "From 0.3 eV, the lowest energy that is looked at, to 1.29 eV, ε₁ is negative for one polarisation and positive for another, and that is the widest of several such stretches. But to count as hyperbolic it has to be larger in size than ε₂ in both, and no such range is 0.05 eV wide. Within that stretch it comes nearest at 0.36 eV, where ε is −56 + 94i along a, −5.6 + 87i along b and 31 + 51i along c."]}, "run_times": {"this_property": ["r²SCAN single point with independent-particle optics (8 atoms, 336 k-points, 168-point k-mesh for the optics, 126 bands, k·p interpolation between the k-points): 1.8 min on 4 vCPUs (AMD EPYC)."]}}